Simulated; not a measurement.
{"formula": "Li3Mn3VS8", "space_group": "R-3m", "property": "plasma frequency and Fermi velocity", "method": {"name": "r²SCAN", "program": "The DFT code and BoltzTraP2 26.3.1", "known_error": "In our tests on 28 metals, its plasma frequencies missed the measured ones by 13% in the median and were mostly too high, most of all in the magnets Fe and FeSn, at 1.7 and 2.6 times the measured."}, "notes": ["BoltzTraP2 interpolated the bands from 670 irreducible k-points. The sums over the Fermi surface are at 300 K, without spin–orbit coupling. The plasma frequency is Drude's, unscreened. All electrons are taken to have one mean free path λ, which isn't calculated. Correlations that make electrons heavier are left out.", "These are the figures of the magnetic order that is given, and can change much with that order.", "The remaining notes are on the crystal's structure and ground state.", "Without a U, r²SCAN can turn an insulating sulfide or selenide with moments into a metal, as r²SCAN did GaV₄S₈ in our tests, though most such metals had no gap in HSE06 either.", "r²SCAN can give a metal moments that are too large, or that the real one lacks, and can choose the wrong order."], "caution": "The crystal's structure or ground state is in some doubt; see the notes after the results.", "structure": {"cell": {"a": 6.996, "c": 18.093}, "sites": [["Li", "9d", 0.5, 0, 0.5], ["Mn", "9e", 0.5, 0, 0], ["V", "3a", 0, 0, 0], ["S", "6c", 0, 0, 0.2553], ["S", "18h", 0.1672, 0.8328, 0.5934]], "relaxed_in": "r²SCAN", "starting_structure": "a calculated one from the Alexandria database"}, "values": {"plasma_frequency_eV": 1.59, "rms_fermi_velocity_1e5_m_per_s": 1.83, "resistivity_times_mean_free_path_1e-16_ohm_m2": 40.9, "lowest_plasma_frequency_eV": 0.87, "highest_plasma_frequency_eV": 1.84, "resistivity_times_mean_free_path_along_best_axis_1e-16_ohm_m2": 30.9, "resistivity_times_mean_free_path_along_worst_axis_1e-16_ohm_m2": 116, "spin_polarisation_of_current_percent": 100}, "ground_state": {"method": "r²SCAN", "program": "dft", "energy_above_hull_meV_per_atom": 33, "magnetic_order": "ferromagnetic"}, "notes_on_the_results": {"notes": ["The plasma frequency is 1.84 eV in the ab plane and 0.87 along c, with a root mean square of 1.59.", "The resistivity times λ is 30.9 × 10⁻¹⁶ Ω m² in the ab plane and 116 along c, with a harmonic mean of 40.9.", "The mean plasma frequency is 1.59 eV for the majority spin and 0.00 eV for the minority spin, which add in squares. In these sums the two spins have 0.49 and 0.00 states per eV and atom. With one relaxation time, the current's spin polarisation is 100%, in favour of the majority spin.", "The remaining notes are on the crystal's structure and ground state.", "The V ions lie on a symmetry axis and, by a rough count from the net moment, may have their d level partly filled, and no run started from a Jahn–Teller distortion that alternates from ion to ion. So r²SCAN could have missed a gap that needs such a distortion, or an order of the orbitals or charges."]}, "run_times": {"this_property": ["r²SCAN single point with band energies, 8 runs (15 atoms, 392 k-points, spin-polarised): from 29 s (bands at 44 k-points) to 2.2 min (bands at 320 k-points) on 16 vCPUs (Intel Xeon), summing to 9.2 min.", "BoltzTraP2, band interpolation and Boltzmann transport, 4 runs (15 atoms, 9 bands): from 4 s (44 irreducible k-points) to 5 s (670 irreducible k-points) on 4 vCPUs (AMD EPYC), summing to 19 s.", "Together these used 2.5 vCPU-hours."]}}